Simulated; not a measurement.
{"formula": "Ba4SnSb", "space_group": "I4_1/amd", "property": "plasma frequency and Fermi velocity", "method": {"name": "r²SCAN", "program": "The DFT code and BoltzTraP2 26.3.1", "known_error": "In our tests on 28 metals, its plasma frequencies missed the measured ones by 13% in the median and were mostly too high, most of all in the magnets Fe and FeSn, at 1.7 and 2.6 times the measured."}, "notes": ["BoltzTraP2 interpolated the bands from 100 irreducible k-points. The sums over the Fermi surface are at 300 K, without spin–orbit coupling. The plasma frequency is Drude's, unscreened. All electrons are taken to have one mean free path λ, which isn't calculated. Correlations that make electrons heavier are left out.", "These are the figures of the magnetic order that is given, and can change much with that order."], "caution": "The crystal's structure or ground state is in some doubt; see the notes after the results.", "structure": {"origin_choice": 2, "cell": {"a": 8.329, "c": 16.69}, "sites": [["Ba", "16f", 0.2478, 0, 1], ["Sn", "4a", 0, 0.75, 0.125], ["Sb", "4b", 0, 0.25, 0.375]], "relaxed_in": "r²SCAN", "starting_structure": "a calculated one from the Alexandria database"}, "values": {"plasma_frequency_eV": 1.86, "rms_fermi_velocity_1e5_m_per_s": 4.65, "resistivity_times_mean_free_path_1e-16_ohm_m2": 72.0, "lowest_plasma_frequency_eV": 1.78, "highest_plasma_frequency_eV": 1.9, "resistivity_times_mean_free_path_along_best_axis_1e-16_ohm_m2": 69.8, "resistivity_times_mean_free_path_along_worst_axis_1e-16_ohm_m2": 76.9, "spin_polarisation_of_current_percent": 98}, "ground_state": {"method": "r²SCAN", "program": "dft", "energy_above_hull_meV_per_atom": 25, "magnetic_order": "ferromagnetic"}, "notes_on_the_results": {"notes": ["The plasma frequency is 1.90 eV in the ab plane and 1.78 along c, with a root mean square of 1.86.", "The resistivity times λ is 69.8 × 10⁻¹⁶ Ω m² in the ab plane and 76.9 along c, with a harmonic mean of 72.0.", "The mean plasma frequency is 1.85 eV for the majority spin and 0.20 eV for the minority spin, which add in squares. In these sums the two spins have 0.23 and 0.06 states per eV and atom, with root-mean-square velocities of 5.21 and 1.10 × 10⁵ m/s. With one relaxation time, the current's spin polarisation is 98%, in favour of the majority spin.", "The remaining notes are on the crystal's structure and ground state.", "DFT often gives a metal weak moments that the real one lacks, so this one's may not be real."]}, "run_times": {"this_property": ["r²SCAN single point with band energies, 5 runs (12 atoms, 147 k-points, spin-polarised): from 20 s (bands at 20 k-points) to 1.7 min (bands at 320 k-points) on 16 vCPUs, summing to 5.0 min.", "BoltzTraP2, band interpolation and Boltzmann transport, 3 runs (12 atoms, 12 bands): from 3 s (100 irreducible k-points) to 4 s (46 irreducible k-points) on 4 vCPUs (AMD EPYC), summing to 11 s.", "Together these used 81 vCPU-minutes."]}}